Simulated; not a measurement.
{"material": "amorphous Ge₃₈Se₄₀Te₂₂", "nominal_atomic_percent": {"Ge": 38.0, "Se": 40.0, "Te": 22.0}, "how_its_cells_were_made": "A learned potential (a NEP) cooled 6 melts of about 100 atoms (starting temperature 1200 K) at 0.7 K/ps, under 0.3 GPa, and another, PET-MAD, annealed them. VASP, in r²SCAN+rVV10 without spin, then relaxed each glass's atoms and volume at 0 K. The melts were cooled under a load, which was chosen to bring six trial glasses near their measured densities. So fast a quench leaves more disorder than a real glass has, and the composition may really crystallise or unmix.", "cell": "Number 2 of 6. One cell's values scatter about the glass's.", "atoms_in_the_cell": {"Ge": 38, "Se": 40, "Te": 22}, "structure": {"method": "A learned potential's quench, last relaxed in r²SCAN+rVV10 by our DFT code.", "cubic_cell_side_angstrom": 14.515, "positions_angstrom": {"Ge": [[5.16, 5.8, 4.98], [3.81, 12.79, 5.75], [0.53, 6.99, 1.85], [4.52, 1.49, 11.65], [11.81, 5.15, 7.41], [8.0, 7.88, 3.79], [1.79, 3.28, 3.18], [13.33, 9.5, 6.33], [8.8, 4.61, 5.35], [12.86, 13.32, 10.6], [4.03, 9.05, 12.1], [0.97, 9.39, 3.63], [6.17, 7.39, 10.5], [9.71, 13.53, 12.62], [13.68, 6.49, 8.62], [3.36, 12.28, 3.37], [5.99, 0.47, 3.69], [2.64, 13.78, 9.26], [8.59, 2.55, 2.16], [1.09, 0.52, 12.49], [11.15, 12.55, 6.91], [3.67, 12.55, 12.3], [7.8, 14.0, 0.5], [12.3, 1.51, 12.7], [10.35, 6.75, 11.53], [14.51, 3.44, 1.42], [7.67, 10.59, 12.11], [6.21, 3.93, 10.91], [4.95, 9.45, 5.32], [7.89, 7.18, 0.64], [11.92, 1.53, 6.37], [10.27, 9.75, 14.37], [7.7, 4.35, 14.33], [10.19, 3.4, 9.83], [14.19, 5.56, 11.92], [10.53, 10.26, 3.8], [1.32, 11.63, 12.03], [9.46, 1.15, 6.13]], "Se": [[5.72, 5.45, 9.17], [6.35, 1.68, 10.15], [13.89, 1.08, 10.78], [10.7, 0.39, 11.0], [4.67, 9.1, 9.82], [9.91, 5.65, 8.73], [12.5, 2.97, 8.23], [0.22, 11.06, 5.13], [8.23, 10.19, 4.36], [3.75, 10.8, 6.98], [12.82, 14.11, 7.56], [1.0, 7.08, 4.19], [0.91, 12.17, 9.71], [7.91, 9.8, 0.04], [4.81, 10.85, 13.5], [14.36, 9.24, 1.53], [4.62, 12.79, 10.1], [6.12, 7.64, 2.37], [11.17, 4.53, 5.08], [9.98, 3.71, 0.63], [7.38, 13.59, 12.59], [8.25, 4.6, 11.88], [0.59, 4.94, 9.68], [5.94, 13.76, 5.83], [6.85, 1.89, 0.64], [8.15, 2.94, 6.98], [8.04, 6.77, 5.99], [4.01, 7.43, 6.31], [3.28, 9.87, 3.14], [10.31, 14.27, 0.21], [4.29, 0.01, 13.52], [13.26, 5.48, 1.42], [7.42, 4.14, 3.49], [11.35, 12.39, 4.55], [11.17, 7.66, 13.88], [2.51, 1.45, 10.35], [11.21, 11.02, 1.6], [4.46, 3.69, 12.52], [9.72, 7.23, 2.35], [5.37, 7.18, 12.78]], "Te": [[11.81, 4.13, 12.0], [2.68, 6.39, 0.49], [13.6, 0.85, 4.42], [3.82, 4.88, 2.53], [12.71, 7.82, 10.64], [13.78, 12.55, 13.3], [2.22, 0.02, 6.87], [0.71, 8.18, 7.47], [3.13, 1.16, 2.41], [12.73, 1.61, 1.96], [8.88, 13.61, 7.6], [10.48, 11.06, 12.04], [9.05, 0.37, 3.6], [5.56, 12.75, 2.12], [11.84, 10.48, 8.25], [1.5, 3.67, 5.75], [1.33, 13.53, 2.29], [1.46, 9.0, 12.33], [11.87, 8.18, 4.65], [4.21, 3.49, 6.06], [8.49, 8.54, 10.34], [1.01, 3.12, 13.53]]}}, "density": {"method": "The volume that VASP's r²SCAN+rVV10 gave after the learned potential's quench.", "known_error": "It was about 4% under the measured density in 32 chalcogenide glasses and films.", "g_per_cm3": 4.74}, "thermal_conductivity": {"method": "Calculated by the harmonic theory of Allen and Feldman, in r²SCAN+rVV10 without spin, by our plane-wave PAW DFT code. That relaxed the cell's atoms again at its volume, to 0.003 eV/Å, and found its force constants by perturbation theory, at 300 eV and Γ. They were interpolated to 4×4×4 wavevectors, with the long-ranged forces of the Born charges. A mode's diffusivity sums its couplings to the others by the heat flux, and we gave that sum's delta function a Gaussian's standard deviation of 0.36 meV, which is four spacings of the lower half of the modes. The modes have Bose–Einstein statistics, and the structure is frozen at every temperature. Anharmonicity, the long free paths of sound waves, any electrons' heat and a film's interfaces are left out.", "known_error": "It usually reads low, and it failed its check on changes. For about 35 chalcogenide glasses and films at room temperature, it gave a median of about 0.75 of the measured value, and 0.6 to 1.15 for eight in ten. Most bulk selenides read about 0.7, as did Ge₂Sb₂Te₅, the best-measured film, while one laboratory's films and two Te-rich glasses mostly read high. It followed the changes among bulk Ge–Ga–Se glasses, but among like tellurides it did worse than assuming none. Other temperatures are unchecked, and many such glasses soften or crystallise below 600 K.", "at_300_k_w_per_m_k": 0.15, "along_x_y_and_z_at_300_k_w_per_m_k": [0.134, 0.199, 0.117], "by_temperature_w_per_m_k": {"100 K": 0.136, "150 K": 0.144, "200 K": 0.147, "250 K": 0.149, "300 K": 0.15, "400 K": 0.151, "500 K": 0.151, "600 K": 0.152}}, "dielectric_response": {"method": "Perturbation theory in r²SCAN+rVV10 by our DFT code, on one shifted k-point, with the ions' part from the harmonic modes at Γ. One soft mode can dominate that part in a cell.", "known_error": "These weren't checked against measurements, and defect levels in a quenched cell's gap can inflate them. In 99 chalcogenide cells the electronic constant was a median 6% above that of a method in VASP, and the static one 9%. In this cell, the program warned that the k-points may be too few for this response.", "electronic_dielectric_constant": 10.1, "static_dielectric_constant": 18.6, "mean_born_charges_e": {"Ge": 2.22, "Se": -1.59, "Te": -0.96}}, "run_times": ["r²SCAN+rVV10 relaxation, perturbation theory with a field and Allen–Feldman sums in our DFT code (100 atoms): 1,234 s on 16 vCPUs (AMD EPYC)."]}